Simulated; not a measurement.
{"formula": "Sr2Ni7P4", "space_group": "Pmn2_1", "property": "electric field gradients and quadrupole couplings", "method": {"name": "r²SCAN", "program": "our DFT code", "known_error": "In our tests on 74 crystals, 83 quadrupole couplings of various elements lay typically 10% from the measured ones, and within 25% four times in five, though small ones can be far off."}, "notes": ["The gradients are for atoms at rest. Vzz is the tensor's principal value of largest size. A coupling is the size of eQVzz/h, for the isotope's tabulated quadrupole moment Q (Stone, IAEA, INDC(NDS)-0833, 2021). A site's number counts its element's sites in the structure's order."], "caution": "Some of these results are doubtful; see the notes after them.", "structure": {"cell": {"a": 3.689, "b": 9.318, "c": 11.072}, "sites": [["Sr", "2a", 0, 0.0796, 0], ["Sr", "2a", 0, 0.4081, 0.1868], ["Ni", "2a", 0, 0.0981, 0.687], ["Ni", "2a", 0, 0.1814, 0.4181], ["Ni", "2a", 0, 0.4248, 0.4981], ["Ni", "2a", 0, 0.4257, 0.8776], ["Ni", "2a", 0, 0.7486, 0.0782], ["Ni", "2a", 0, 0.7574, 0.2956], ["Ni", "2a", 0, 0.8622, 0.7768], ["P", "2a", 0, 0.0052, 0.2767], ["P", "2a", 0, 0.3292, 0.6863], ["P", "2a", 0, 0.6584, 0.4737], ["P", "2a", 0, 0.6722, 0.8951]], "relaxed_in": "r²SCAN", "starting_structure": "a guess, made by putting other elements into another crystal's structure, and relaxing or resizing it with learned potentials"}, "values": {"sites": {"Sr1": {"Vzz_1e21_V_per_m2": -3.84, "asymmetry": 0.42, "isotope": "87Sr", "quadrupole_coupling_size_MHz": 28.3, "highest_NQR_line_MHz": 4.65}, "Sr2": {"Vzz_1e21_V_per_m2": -3.54, "asymmetry": 0.6, "isotope": "87Sr", "quadrupole_coupling_size_MHz": 26.1, "highest_NQR_line_MHz": 4.22}, "Ni1": {"Vzz_1e21_V_per_m2": -2.56, "asymmetry": 0.6, "Vzz_axis": "along c", "isotope": "61Ni", "quadrupole_coupling_size_MHz": 10.0, "highest_NQR_line_MHz": 5.31}, "Ni2": {"Vzz_1e21_V_per_m2": 0.97, "asymmetry": 0.5, "Vzz_axis": "at 55° to its shortest bond (to P)", "isotope": "61Ni", "quadrupole_coupling_size_MHz": 3.78, "highest_NQR_line_MHz": 1.97}, "Ni3": {"Vzz_1e21_V_per_m2": 1.63, "asymmetry": 0.72, "Vzz_axis": "towards a neighbouring P", "isotope": "61Ni", "quadrupole_coupling_size_MHz": 6.38, "highest_NQR_line_MHz": 3.46}, "Ni4": {"Vzz_1e21_V_per_m2": -2.53, "asymmetry": 0.43, "Vzz_axis": "along a", "isotope": "61Ni", "quadrupole_coupling_size_MHz": 9.92, "highest_NQR_line_MHz": 5.11}, "Ni5": {"Vzz_1e21_V_per_m2": -1.38, "asymmetry": 0.89, "Vzz_axis": "at 90° to its shortest bond (to P)", "isotope": "61Ni", "quadrupole_coupling_size_MHz": 5.41, "highest_NQR_line_MHz": 3.04}, "Ni6": {"Vzz_1e21_V_per_m2": 0.26, "asymmetry": 0.02, "Vzz_axis": "at 89° to its shortest bond (to P)", "isotope": "61Ni", "quadrupole_coupling_size_MHz": 1.03, "highest_NQR_line_MHz": 0.517}, "Ni7": {"Vzz_1e21_V_per_m2": -1.18, "asymmetry": 0.63, "Vzz_axis": "at 49° to its shortest bond (to P)", "isotope": "61Ni", "quadrupole_coupling_size_MHz": 4.62, "highest_NQR_line_MHz": 2.46}, "P1": {"Vzz_1e21_V_per_m2": -0.95, "asymmetry": 0.57}, "P2": {"Vzz_1e21_V_per_m2": -2.58, "asymmetry": 0.02}, "P3": {"Vzz_1e21_V_per_m2": 1.83, "asymmetry": 0.21}, "P4": {"Vzz_1e21_V_per_m2": -2.2, "asymmetry": 0.81}}}, "ground_state": {"method": "r²SCAN", "program": "our DFT code", "energy_above_hull_meV_per_atom": 17, "magnetic_order": "none"}, "notes_on_the_results": {"notes": ["At Ni6, a coarser mesh of k-points changes the gradient by 11%.", "By Löwdin's projections, Ni1's d orbitals hold 8.91 electrons, and dxy + dx²−y² − (dxz + dyz)/2 − dz² is −0.24, with z along the axis of Vzz; Ni3's d orbitals hold 8.88 electrons, and dxy + dx²−y² − (dxz + dyz)/2 − dz² is +0.02, with z along the axis of Vzz; Ni4's d orbitals hold 8.86 electrons, and dxy + dx²−y² − (dxz + dyz)/2 − dz² is −0.04, with z along the axis of Vzz. These counts move charge from anions to cations, so they compare only between sites with like neighbours, and to about 0.03 electron. A positive imbalance makes Vzz more positive, but uneven p orbitals, which aren't counted, often outweigh it.", "The gradient at Ni1, Ni2, Ni3, Ni4, Ni5, Ni6 and Ni7 is less sure than the known error says. In our repeats of gradients over 0.3 × 10²¹ V/m² that passed our other checks, our DFT code's and VASP's sizes differed by over a quarter at 17 of 48 sites of Ni and 12 of 44 of Ir, against 4% of all others.", "At Sr1, Sr2, P1, P2, P3 and P4, a coarser mesh of k-points may change the gradient by up to a quarter, or by 0.04 × 10²¹ V/m² where it is small.", "Where the asymmetry is near 1, Vzz's sign and axis say little."]}, "run_times": {"this_property": ["Our DFT code, r²SCAN single point with electric field gradients, 2 runs (26 atoms): 90 s (144 k-points) and 2.7 min (280 k-points) on 16 vCPUs (Intel Xeon).", "Our DFT code, r²SCAN single point (26 atoms, 240 k-points): 2.5 min on 16 vCPUs (Intel Xeon).", "Together these used 1.8 vCPU-hours."]}}